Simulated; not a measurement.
{"formula": "BaPd3", "space_group": "R-3m", "property": "magnetic ordering temperature, exchange couplings and magnons", "method": {"name": "r²SCAN linear response, with a classical Monte Carlo", "program": "The DFT code and UppASD 6.0.2"}, "notes": ["The spins are turned slightly, with all the electrons free to relax, and the energy is mapped on E = −Σ J e·e over pairs of unit vectors, so a positive J favours parallel spins.", "The Curie–Weiss temperature is much rougher than an ordering temperature, and can have the wrong sign where couplings compete.", "A coupling's neighbours are the number of such pairs that an atom of its first site has, on average.", "An element's sites are numbered as they come in the structure."], "caution": "Some of these results are doubtful; see the notes after them.", "structure": {"cell": {"a": 5.586, "c": 27.155}, "sites": [["Ba", "3a", 0, 0, 0], ["Ba", "6c", 0, 0, 0.1393], ["Pd", "3b", 0, 0, 0.5], ["Pd", "6c", 0, 0, 0.3323], ["Pd", "18h", 0.1665, 0.8335, 0.2514]], "relaxed_in": "r²SCAN", "starting_structure": "a calculated one from the Open Quantum Materials Database"}, "values": {"curie_temperature_K": 35, "mean_field_temperature_K": 46, "curie_weiss_temperature_K": 46, "model_keeps_the_order": true, "magnon_bandwidth_meV": 341, "mean_spins_with_what_they_induce_μB": {"Pd1": 0.07, "Pd2": 0.12, "Pd3": 0.09}, "chief_couplings": [{"pair": "Pd2–Pd3", "distance_Å": 2.72, "neighbours": 3, "J_meV": 1.75}, {"pair": "Pd2–Pd3", "distance_Å": 2.77, "neighbours": 3, "J_meV": 0.83}, {"pair": "Pd2–Pd3", "distance_Å": 4.8, "neighbours": 6, "J_meV": 0.21}, {"pair": "Pd3–Pd3", "distance_Å": 2.79, "neighbours": 4, "J_meV": 1.06}, {"pair": "Pd3–Pd3", "distance_Å": 4.45, "neighbours": 1, "J_meV": 0.64}, {"pair": "Pd3–Pd3", "distance_Å": 5.59, "neighbours": 4, "J_meV": 0.24}, {"pair": "Pd3–Pd3", "distance_Å": 5.59, "neighbours": 2, "J_meV": 0.13}, {"pair": "Pd1–Pd3", "distance_Å": 2.81, "neighbours": 6, "J_meV": 0.96}, {"pair": "Pd2–Pd2", "distance_Å": 3.23, "neighbours": 3, "J_meV": 0.52}]}, "ground_state": {"method": "r²SCAN", "program": "dft", "energy_above_hull_meV_per_atom": 0, "magnetic_order": "ferromagnetic", "kind_of_order_is_decided_in_this_method": false}, "notes_on_the_results": {"notes": ["No d or f shell in it has a moment of over 0.25 μB, so the model takes the atoms with the largest moments for its spins. Such moments needn't act as rigid spins, so its temperatures may be far off.", "In this calculation it is a metal.", "All of one atom's couplings add up to: Pd1 +9.68, Pd2 +14.0, Pd3 +11.5 meV. The model fades them out between 12 and 24 Å, and each sum is of the faded ones, though the chief couplings are given whole. Couplings that aren't listed change these sums markedly.", "In the model this order is stable against every small turn, so no spiral, canting or other order lies lower.", "Moments this small change their size as they turn, which the model leaves out, so the temperatures may be wrong by a factor of two or more.", "The magnons are from linear spin-wave theory without anisotropy, and the stiffness D of ħω = Dq² is 285 meV Å², the geometric mean of three principal values that run from 250 to 390. That is an exchange stiffness A of 0.38 pJ/m. But the long waves depend too much on distant couplings for that to be given as a value. The higher magnons would be broadened by the electrons' spin flips. The model holds these small moments at a fixed size, so its magnons may be far off.", "The response is on a k-mesh of 392 points, with a smearing of 0.1 eV.", "A metal's distant couplings converge slowly. In our test on 142 metals of up to 16 atoms, by the force theorem, a k-mesh 1.5 times as fine, with the couplings faded out by 36 Å, changed the mean-field temperature by a median 1%. It changed those stiffnesses and magnon speeds that we would give as values by a median 3%, and one in ten by over 14%, and it reversed the order's stability against small turns in 9 of the metals.", "The remaining notes are on the crystal's structure and ground state.", "The magnetic order is undecided, since the lowest states are too close to rank with confidence. DFT often gives a metal weak moments that the real one lacks, so this one's may not be real."]}, "run_times": {"this_property": ["r²SCAN single point (12 atoms, 64 k-points, spin-polarised, light settings): 11 s on 4 vCPUs (AMD EPYC).", "r²SCAN single point with exchange couplings (12 atoms, 392 k-points, spin-polarised): 11 min on 16 vCPUs (Intel Xeon).", "UppASD, classical Heisenberg Monte Carlo temperature scan with the model's ground state and spin waves (9 spins and 9,540 couplings per cell, supercells of some thousands of spins): 6.5 min on 4 vCPUs (AMD EPYC).", "Together these used 3.5 vCPU-hours."]}}